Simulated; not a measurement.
{"formula": "AgMg2InSe4", "space_group": "I-42m", "property": "point defect", "of": {"defect": "Fe on Mg's site"}, "method": {"name": "DD-RSH-CAM supercell at one k-point, with the atoms held where r²SCAN+rVV10 left them after a search in PBEsol, and corrected for its size", "program": "VASP 6.6.1, with our DFT code for the band gap and the permittivities, and pydefect 0.10.1 for the correction", "known_error": "Only four levels of V to Ni in semiconductors were checked, which were 0.5 eV from measured ones on average and up to 1.2."}, "notes": ["Charges from +4 to −2 were calculated, in a supercell of 48 atoms whose images lie 11.2 Å apart. There, at one mean-value k-point, away from Γ, VASP relaxed 31 defect structures with PBEsol, and then, with r²SCAN+rVV10, the best at each charge that the defect held. A relaxation stops, often at its first step in the second functional, once it is predicted to gain under 4 meV more in the first or 8 meV in the second, and that gain is counted. One that runs out of steps may have up to 50 meV left. The size correction (after Kumagai and Oba) uses a static permittivity of 8.0 to 8.3 by axis.", "Where Fe has a partly filled d or f shell, its levels are less sure, since its structures and spins are r²SCAN's, and a hybrid too can misplace such a shell.", "An electron that might trap itself beside it wasn't sought. Only the nearest neighbours are listed, so longer bonds may be left out.", "The remaining notes are on the crystal's structure and ground state.", "r²SCAN+rVV10 puts Cu's and Ag's filled d levels too high, so such a compound's gap is typically 0.6 to 1.1 eV too narrow, and can close."], "caution": "Some of these results are doubtful; see the notes after them.", "values": {"host_band_gap_eV": 2.89, "stable_charges": [1, 0], "transition_levels": [{"charges": "+1/0", "above_valence_band_eV": 0.56, "below_conduction_band_eV": 2.33}]}, "structure": {"cell": {"a": 6.051, "c": 11.708}, "sites": [["Ag", "2a", 0, 0, 0], ["Mg", "4d", 0, 0.5, 0.25], ["In", "2b", 0, 0, 0.5], ["Se", "8i", 0.2457, 0.2457, 0.371]], "relaxed_in": "r²SCAN+rVV10", "starting_structure": "a calculated one from the Alexandria database"}, "ground_state": {"method": "r²SCAN+rVV10", "program": "our DFT code", "energy_above_hull_meV_per_atom": 17, "magnetic_order": "none"}, "notes_on_the_results": {"notes": ["VASP then ran DD-RSH-CAM on three of the defect's structures and on the perfect cell, with the atoms held. Those are the states that were stable in r²SCAN or might become so, and the hybrid hasn't tested any other charge. The valence-band top is the perfect cell's highest level, moved by r²SCAN's step from its k-point to the true top, and the gap of 2.9 eV is DD-RSH-CAM's by our DFT code. DD-RSH-CAM's share of exact exchange falls from 100% at short range to 18% at long range, which is the inverse of the crystal's electronic permittivity, and is half way between at 0.4 Å.", "As the Fermi level rises through the gap, the defect's charge goes from +1 to 0. (+1/0) lies 0.56 eV above the valence-band top and 2.33 eV below the conduction-band bottom. No negative state was found to be stable in the gap.", "Counting from the valence-band top, the study from r²SCAN+rVV10's energies, in HSE06's gap of 2.2 eV, has (+1/0) at 0.93 eV. That puts (+1/0) 1.29 eV below HSE06's conduction-band bottom.", "At a charge of 0, with four unpaired electrons and 99% of the atoms' spin on one Fe, it has 4 Se at 2.46 Å, where Mg had 4 Se at 2.57 Å. At a charge of +1, with five unpaired electrons and 91% of the atoms' spin on one Fe, it has 4 Se at 2.42 Å, where Mg had 4 Se at 2.57 Å.", "In DD-RSH-CAM some of the charge is in a band at a charge of −1, so that state is left out.", "At a charge of 0, DD-RSH-CAM leaves a force of 0.7 eV/Å, net of any in the perfect cell, on an atom, so that state might gain up to some tenths of an eV by relaxing."]}, "run_times": {"this_property": ["Our DFT code, r²SCAN DFPT permittivity and Born charges with their ground state (8 atoms, 75 k-points, further k-points of its own for the field's response): 56 s on 4 vCPUs (AMD EPYC).", "Our DFT code, RPA@r²SCAN dielectric matrix at one q-point with its ground state (8 atoms, 4 k-points, 894 empty bands, 150 eV screening cutoff): 24 s on 16 vCPUs (AMD EPYC).", "Our DFT code, DD-RSH-CAM single point (8 atoms, 75 k-points): 48 s on 16 vCPUs (AMD EPYC).", "Our DFT code, r²SCAN single point, 2 runs (8 atoms): 8 s (75 k-points) and 13 s (200 k-points) on 4 vCPUs (AMD EPYC).", "Our DFT code, r²SCAN single point with band energies, 3 runs (8 atoms): from 8 s (75 k-points, bands at 3 k-points) to 15 s (75 k-points, bands at 49 k-points) on 4 vCPUs (AMD EPYC), summing to 34 s.", "Our DFT code, HSE06 single point (8 atoms, 75 k-points): 34 s on 16 vCPUs (AMD EPYC).", "Our DFT code, r²SCAN DFPT Γ-point phonons, permittivity and Born charges with their ground state (8 atoms, 75 k-points, further k-points of its own for the field's response): 42 s on 16 vCPUs (AMD EPYC).", "pydefect, finite-size charge corrections, 37 runs: 2 to 3 s each on 4 vCPUs, summing to 89 s.", "Its runs, timed or not, include those on the perfect crystal, and the semilocal search for the defect's structures."]}}